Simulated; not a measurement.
{"formula": "C10H14B2CdCl4N2O4", "space_group": "P-1", "property": "Bader charges", "method": {"name": "r²SCAN+rVV10, with Bader's analysis of the density", "program": "our DFT code", "known_error": "In our tests on over 100 crystals, our DFT code's and VASP's mean charges of an element differed by 0.01 e in the median, and by about 0.3 e at most, in perchlorates, where our DFT code's match a calculation with all the electrons."}, "notes": ["Sites are numbered by element in the order of the structure's list, and are given only where an element's atoms differ by 0.05 e or more.", "A Bader charge is not an oxidation state: in a salt it's usually smaller, and in an alloy it also counts how the atoms share the space.", "Our own script averages the atoms' charges, and gives any maximum of the density on a bond between two like atoms of a non-metal or metalloid to those atoms.", "The remaining notes are on the crystal's structure and ground state.", "The gap in r²SCAN+rVV10 is typically 20 to 30% too narrow, by our tests."], "structure": {"cell": {"a": 6.87, "b": 9.03, "c": 14.359, "alpha": 95.25, "beta": 103.66, "gamma": 108.29}, "sites": [["N", "2i", 0.1595, 0.4791, 0.2226], ["N", "2i", 0.2757, 0.4138, 0.8654], ["H", "2i", 0.1098, 0.2394, 0.1956], ["H", "2i", 0.1175, 0.2147, 0.3695], ["H", "2i", 0.1625, 0.4913, 0.1518], ["H", "2i", 0.1737, 0.4562, 0.4855], ["H", "2i", 0.2186, 0.7186, 0.2506], ["H", "2i", 0.2166, 0.1749, 0.8343], ["H", "2i", 0.2559, 0.0732, 0.5053], ["H", "2i", 0.2461, 0.921, 0.3627], ["H", "2i", 0.2505, 0.3997, 0.9322], ["H", "2i", 0.2785, 0.8399, 0.5935], ["H", "2i", 0.2815, -0.0036, 0.735], ["H", "2i", 0.3458, 0.6551, 0.8986], ["H", "2i", 0.369, 0.4596, 0.6188], ["H", "2i", 0.4133, 0.6974, 0.7365], ["Cd", "2i", 0.2462, 0.9354, 0.0534], ["B", "2i", 0.245, 0.7637, 0.4561], ["B", "2i", 0.2653, 0.1468, 0.64], ["C", "2i", 0.1326, 0.3382, 0.2505], ["C", "2i", 0.1392, 0.3279, 0.3465], ["C", "2i", 0.1726, 0.4637, 0.4106], ["C", "2i", 0.1962, 0.613, 0.2835], ["C", "2i", 0.204, 0.611, 0.3807], ["C", "2i", 0.2565, 0.2838, 0.8055], ["C", "2i", 0.2863, 0.2949, 0.7138], ["C", "2i", 0.3319, 0.5597, 0.8434], ["C", "2i", 0.3407, 0.4462, 0.6891], ["C", "2i", 0.3657, 0.5793, 0.7537], ["O", "2i", 0.2556, 0.9076, 0.4309], ["O", "2i", 0.2568, 0.0035, 0.6659], ["O", "2i", 0.2598, 0.1671, 0.5471], ["O", "2i", 0.2644, 0.7448, 0.5499], ["Cl", "2i", 0.1732, 0.2027, 0.0272], ["Cl", "2i", 0.2261, 0.9929, 0.2317], ["Cl", "2i", 0.2633, 0.6557, 0.0589], ["Cl", "2i", 0.3317, 0.9323, 0.8789]], "relaxed_in": "r²SCAN+rVV10", "starting_structure": "a measured one from the Crystallography Open Database"}, "values": {"mean_charges_e": {"N": -1.37, "H": 0.34, "Cd": 1.23, "B": 2.31, "C": 0.07, "O": -1.45, "Cl": -0.7}, "charges_of_unlike_sites_e": {"H1": 0.2, "H2": 0.13, "H3": 0.51, "H4": 0.1, "H5": 0.16, "H6": 0.18, "H7": 0.64, "H8": 0.63, "H9": 0.51, "H10": 0.64, "H11": 0.63, "H12": 0.19, "H13": 0.09, "H14": 0.13, "C1": 0.48, "C2": 0.03, "C3": -0.03, "C4": 0.43, "C5": -0.55, "C6": 0.47, "C7": -0.56, "C8": 0.47, "C9": -0.04, "C10": 0.02}, "mean_basin_volumes_Å3": {"N": 12.9, "H": 3.9, "Cd": 16.0, "B": 2.0, "C": 10.6, "O": 18.8, "Cl": 30.1}}, "ground_state": {"method": "r²SCAN+rVV10", "program": "our DFT code", "energy_above_hull_meV_per_atom": 184, "magnetic_order": "none"}, "run_times": {"this_property": ["Our DFT code, r²SCAN+rVV10 single point with Bader charges (74 atoms, 60 k-points): 60 s on 16 vCPUs (AMD EPYC)."]}}